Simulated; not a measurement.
{"material": "AlN with In on 33.3% of the cation sites, as a (0001) film at +2% biaxial strain", "series": ["AlN with 16 X on cation sites, in a cell of 48 formula units, as a film at +2% strain: the element X changes", "AlN with n In on cation sites, in a cell of 48 formula units, as a film at +2% strain: the number n changes", "AlN with 16 In on cation sites, in a cell of 48 formula units, as a film: the strain changes"], "method": "Plane-wave PAW DFT in our DFT code, with static nuclei, in a neutral periodic cell of 48 formula units, Al32In16N48. Structures were searched with the learned potential PET-MAD, which also proposed the steps, and relaxed on r²SCAN+rVV10's forces at the k-point (¼, ¼, ¼). Values in r²SCAN, PBEsol and LDA are each relaxed again in that functional, on its own lattice, and HSE06's are single points on the r²SCAN+rVV10 structures. Energies, gaps and charges are taken on four k-points that include Γ, after a search for lower electronic states, which also tries spin in the main method, and in the others if the gap is narrow. A gap is between the last filled and the first empty level there, a defect's included. The smooth cutoff is centred at 570 eV, or 510 eV in HSE06. The film is a bulk cell with no surfaces, whose plane is held at this strain from the same composition's stress-free wurtzite phase (positive is tensile). Its height is free. The cations are in one fixed quasi-random arrangement. Coordinations are Hoppe's effective ones, with their weighted bond lengths. The dopants' and vacancies' sites aren't searched again in the reversed state, so it can differ in energy. Uniform reversal is a climbing elastic band on which the columns of atoms along c are held in step. The atoms are otherwise free. A barrier is its top over the starting state. That top wasn't tested for a second unstable direction, so a lower way may lie beside it. The polarisation is half the charge that a reversal moves along c, by Berry phases. Those phases, and the images' and the reversed state's energies, are at (¼, ¼, ¼). The steepest slope is the field along c at which the band's own path would run downhill throughout. Nothing is relaxed in a field, so it only estimates the intrinsic coercive field. Real films switch by nuclei and moving walls, at lower fields. The free path holds no atoms, and its barrier depends on the cell's size. It was searched with PET-MAD, on which its way between the saddles rests. The other methods have only the saddle that is highest in the main one.", "known_errors": ["The checks against measurements give mean differences, for r²SCAN+rVV10 unless another method is named. Our marks were set beforehand. A value's is in brackets, and changes between compositions or stresses have to be within 50% of their size, with 80% going the right way.", "The polarisation, against the remanent one of AlScN, AlBN, AlYN, AlGdN, GaScN and ZnMgO films: 7% off on 15 values (mark 10%); the changes are 37% off; 6 of 6 go the right way. This met our marks.", "The steepest slope of a uniform reversal's energy against its polarisation, in stress-free cells, against alloy films' coercive fields: 4.0 times as large on 9 values (mark 50%). This missed our marks. In clamped AlScN it's 6 times. Films switch by nuclei and moving walls.", "That slope's relative changes, against those of coercive fields: the changes are 39% off; 12 of 14 go the right way. This met our marks.", "Barriers have no measured values. Other dopants weren't checked, nor the effects of vacancies.", "VASP's r²SCAN+rVV10 differs by 1% on 6 barriers (of 228 meV per formula unit on average).", "In undoped crystals, on 24 barriers (of 409 meV per formula unit on average), the differences from the RPA are 3% for r²SCAN+rVV10, 4% for r²SCAN, 8% for PBEsol, 4% for LDA and 2% for HSE06.", "The free path is searched twice, the second time harder, and the lower sound one is kept. ", "Our DFT code warns that the Berry phases' mesh is coarse, but 2×2×4 k-points changed 7 polarisations by 0.2% at most.", "Another quasi-random arrangement of the dopants changed 12 uniform barriers by 4% on average, and 19 meV per formula unit at most."], "starting_state": {"r²SCAN+rVV10": {"a_A": 3.307, "c_A": 5.157, "c_over_a": 1.56, "mean_u": 0.3859, "least_and_most_buckling_of_a_column_A": [0.4, 0.71], "volume_per_cation_site_A3": 24.42, "by_element": {"Al": {"coordination": 4.0, "bond_A": 1.927, "bader_charge_e": 2.49}, "In": {"coordination": 4.0, "bond_A": 2.147, "bader_charge_e": 1.55}, "N": {"coordination": 3.7, "bond_A": 1.97, "bader_charge_e": -2.18}}, "mean_stress_in_the_plane_GPa": 7.3}, "gap_eV": {"r²SCAN+rVV10": 2.28, "HSE06": 3.04}}, "uniform_reversal": {"by the layered hexagonal structure": {"motion": "Each buckled layer flattens, and buckles the other way.", "barrier_meV_per_formula_unit": {"r²SCAN+rVV10": 394.0, "r²SCAN": 397.3, "PBEsol": 367.4, "LDA": 379.6, "HSE06": 393.2}, "polarisation_uC_per_cm2": {"r²SCAN+rVV10": 116.8, "r²SCAN": 116.7, "PBEsol": 116.6, "LDA": 118.6}, "steepest_slope_as_a_field_there_and_back_MV_per_cm": {"r²SCAN+rVV10": [32.1, 32.6], "r²SCAN": [32.3, 32.8], "PBEsol": [29.8, 30.3], "LDA": [31.2, 31.6]}, "reversed_state's_energy_meV_per_formula_unit": {"r²SCAN+rVV10": -0.1, "r²SCAN": -0.1, "PBEsol": -0.2, "LDA": -0.2}, "r²SCAN+rVV10": {"anions'_mean_travel_against_the_cations_A": 1.177, "effective_charge_of_an_anion_over_that_travel_e": -3.03, "images": {"charge_switched_uC_per_cm2": [0.0, 6.4, 17.3, 34.4, 58.0, 86.4, 117.6, 148.8, 177.0, 200.3, 216.9, 227.3, 233.7], "energy_meV_per_formula_unit": [0.0, 16.1, 63.9, 145.7, 255.0, 354.2, 394.4, 353.7, 253.9, 144.6, 63.6, 16.0, -0.1], "largest_force_left_eV_per_A": 0.03}}, "top": {"r²SCAN+rVV10": {"a_A": 3.307, "c_A": 4.728, "c_over_a": 1.43, "mean_u": 0.5006, "least_and_most_buckling_of_a_column_A": [-0.01, 0.01], "volume_per_cation_site_A3": 22.39, "by_element": {"Al": {"coordination": 3.5, "bond_A": 1.87, "bader_charge_e": 2.51}, "In": {"coordination": 3.9, "bond_A": 2.095, "bader_charge_e": 1.62}, "N": {"coordination": 3.3, "bond_A": 1.914, "bader_charge_e": -2.21}}, "mean_stress_in_the_plane_GPa": -14.7}, "gap_eV": {"r²SCAN+rVV10": 2.08, "HSE06": 2.82}}}}, "lowest_free_path_found": {"search": "PET-MAD relaxed 10 paths, towards 1 reversed state. The one that was kept, by its r²SCAN+rVV10 top, began as the route by the layered hexagonal structure, taken by single columns. It has 20 high summits in PET-MAD, of which r²SCAN+rVV10 refined 1.", "barrier_meV_per_formula_unit": {"r²SCAN+rVV10": 87.0, "r²SCAN": 83.3, "PBEsol": 83.5, "LDA": 87.9, "HSE06": 83.3}, "r²SCAN+rVV10": {"barrier_eV_per_cell": 4.18, "barrier_over_the_lowest_uniform_one": 0.22, "columns_at_the_top": {"under a fifth of the way": 8, "on their way": 1, "over four fifths of the way": 15}}, "top": {"r²SCAN+rVV10": {"a_A": 3.307, "c_A": 5.214, "c_over_a": 1.577, "mean_u": 0.5402, "least_and_most_buckling_of_a_column_A": [-0.72, 0.74], "volume_per_cation_site_A3": 24.68, "by_element": {"Al": {"coordination": 3.9, "bond_A": 1.917, "bader_charge_e": 2.49}, "In": {"coordination": 3.9, "bond_A": 2.145, "bader_charge_e": 1.55}, "N": {"coordination": 3.6, "bond_A": 1.961, "bader_charge_e": -2.18}}, "mean_stress_in_the_plane_GPa": 5.6}, "gap_eV": {"r²SCAN+rVV10": 2.01, "HSE06": 2.75}}}, "changes": {"from": "AlN with In on 33.3% of the cation sites, as a (0001) film at 0% biaxial strain", "the barrier to uniform reversal by the layered hexagonal structure, in meV per formula unit": {"r²SCAN+rVV10": -128.9, "r²SCAN": -122.4, "PBEsol": -126.7, "LDA": -133.6, "HSE06": -124.3, "methods_agree_on_the_sign": "yes"}, "the barrier on the lowest free path found, in meV per formula unit": {"r²SCAN+rVV10": -8.8, "r²SCAN": -5.9, "PBEsol": -10.2, "LDA": -11.3, "HSE06": -4.4, "methods_agree_on_the_sign": "yes"}, "the polarisation that reverses by the layered hexagonal structure, in μC/cm²": {"r²SCAN+rVV10": -8.9, "r²SCAN": -8.6, "PBEsol": -8.9, "LDA": -9.2, "methods_agree_on_the_sign": "yes"}}, "r²SCAN+rVV10_structure_at_the_top_by_the_layered_hexagonal_structure": {"cell_A": [[9.92, 0.0, 0.0], [0.0, 11.454, 0.0], [0.0, 0.0, 9.457]], "fractional_positions": {"Al": "0.9980 0.0163 0.9872; 0.1589 0.2472 0.9736; 0.9960 0.1637 0.2462; 0.9934 0.0045 0.4594; 0.1601 0.2480 0.4712; 0.9935 0.1647 0.6983; 0.1555 0.4109 0.7140; 0.9963 0.6756 0.2221; 0.1596 0.9268 0.2278; 0.9916 0.4986 0.4830; 0.9899 0.6659 0.7152; 0.1557 0.9225 0.7176; 0.3338 0.1680 0.2295; 0.5049 0.4093 0.2262; 0.5066 0.2482 0.4696; 0.3350 0.4960 0.9691; 0.5039 0.7410 0.9470; 0.5041 0.9246 0.2298; 0.5119 0.7506 0.4907; 0.5093 0.9134 0.7115; 0.8372 0.2472 0.9651; 0.6679 0.1627 0.2453; 0.6723 0.9983 0.4783; 0.8315 0.2489 0.4771; 0.6760 0.1610 0.7017; 0.8354 0.4114 0.7093; 0.6674 0.4991 0.9611; 0.8334 0.9230 0.2405; 0.6744 0.5009 0.4782; 0.8316 0.7523 0.4807; 0.6761 0.6677 0.7115; 0.8398 0.9208 0.7049", "In": "0.1626 0.4108 0.2250; 0.9979 0.4894 0.9616; 0.1653 0.7574 0.9708; 0.1573 0.7521 0.4692; 0.3373 0.9971 0.9745; 0.5045 0.2541 0.9745; 0.3394 0.0020 0.4713; 0.3273 0.1652 0.7214; 0.5074 0.4164 0.7176; 0.3369 0.6707 0.2196; 0.3348 0.4922 0.4702; 0.3266 0.6692 0.7188; 0.6688 0.0005 0.9689; 0.8327 0.4104 0.2261; 0.8272 0.7574 0.9655; 0.6689 0.6706 0.2256", "N": "0.9920 0.0058 0.2354; 0.1616 0.2306 0.2352; 0.9958 0.1664 0.4741; 0.1470 0.4094 0.4750; 0.9995 0.0048 0.7119; 0.1464 0.2519 0.7109; 0.9977 0.1741 0.9711; 0.1807 0.4046 0.9657; 0.9973 0.5196 0.2341; 0.1512 0.7602 0.2218; 0.9812 0.6578 0.4952; 0.1525 0.9301 0.4468; 0.9969 0.4965 0.7118; 0.1448 0.7637 0.7186; 0.9960 0.6625 0.9438; 0.1492 0.9332 0.9993; 0.3403 0.0023 0.2264; 0.5036 0.2458 0.2353; 0.3336 0.1861 0.4639; 0.5213 0.4087 0.4703; 0.3300 0.9799 0.7202; 0.5165 0.2361 0.7086; 0.3200 0.1755 0.9872; 0.5029 0.4323 0.9724; 0.3478 0.4898 0.2133; 0.5032 0.7718 0.2232; 0.3490 0.6746 0.4725; 0.5187 0.9107 0.4949; 0.3155 0.4879 0.7269; 0.5167 0.7499 0.7151; 0.3446 0.6590 0.9662; 0.5047 0.8980 0.9471; 0.6665 0.0001 0.2399; 0.8331 0.2334 0.2405; 0.6686 0.1622 0.4692; 0.8326 0.4127 0.4804; 0.6749 0.0003 0.7080; 0.8328 0.2473 0.7022; 0.6825 0.1734 0.9781; 0.8155 0.4038 0.9557; 0.6551 0.4948 0.2274; 0.8472 0.7635 0.2390; 0.6707 0.6652 0.4799; 0.8355 0.9179 0.4728; 0.6874 0.5081 0.7123; 0.8308 0.7584 0.7080; 0.6577 0.6567 0.9577; 0.8524 0.9294 0.9737"}}, "run_times": ["one route's r²SCAN+rVV10 relaxations and elastic bands in our DFT code, with starts and steps from PET-MAD (96 atoms): 1,000 s on 8 vCPUs (AMD EPYC).", "a search for paths with PET-MAD, and its r²SCAN+rVV10 saddles in our DFT code, 2 runs (96 atoms): 1,604 to 4,204 s each on 16 vCPUs (AMD EPYC).", "r²SCAN+rVV10 single points in our DFT code, with a search for lower electronic states and Bader charges (96 atoms): 653 s on 8 vCPUs (Intel Xeon).", "the phases, bands and saddle relaxed again in r²SCAN, in our DFT code, with steps from PET-MAD (96 atoms): 515 s on 8 vCPUs (Intel Xeon).", "r²SCAN single points in our DFT code, with a search for lower electronic states (96 atoms): 176 s on 8 vCPUs (Intel Xeon).", "the phases, bands and saddle relaxed again in PBEsol, in our DFT code, with steps from PET-MAD (96 atoms): 401 s on 8 vCPUs (AMD EPYC).", "PBEsol single points in our DFT code, with a search for lower electronic states (96 atoms): 92 s on 8 vCPUs (Intel Xeon).", "the phases, bands and saddle relaxed again in LDA, in our DFT code, with steps from PET-MAD (96 atoms): 308 s on 8 vCPUs (Intel Xeon).", "LDA single points in our DFT code, with a search for lower electronic states (96 atoms): 69 s on 8 vCPUs (Intel Xeon).", "HSE06 single points in our DFT code, with a search for lower electronic states (96 atoms): 836 s on 16 vCPUs (AMD EPYC).", "r²SCAN+rVV10 single points in our DFT code, with a search for lower electronic states and Berry phases (96 atoms): 206 s on 8 vCPUs (AMD EPYC).", "r²SCAN single points in our DFT code, with a search for lower electronic states and Berry phases (96 atoms): 328 s on 8 vCPUs (Intel Xeon).", "PBEsol single points in our DFT code, with a search for lower electronic states and Berry phases (96 atoms): 188 s on 8 vCPUs (Intel Xeon).", "LDA single points in our DFT code, with a search for lower electronic states and Berry phases (96 atoms): 106 s on 8 vCPUs (Intel Xeon)."]}